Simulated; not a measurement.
{"formula": "PtO2", "space_group": "Pnnm", "property": "orbital make-up of the electronic states", "method": {"name": "r²SCAN, with Löwdin's projections of the states", "program": "our DFT code", "known_error": "In our tests on 61 crystals, our DFT code and VASP agreed within 0.05 eV on a centre and 1 point on a share nine times in ten, but another choice of orbitals often changes a share by 10 to 60% of itself, and typically moves a centre by 0.1 eV, or by 0.3 for an early metal's d and 0.7 for a metal's p."}, "notes": ["Our DFT code projects the states on free atoms' orbitals, made orthogonal by Löwdin's method, and our own script averages over energy, so counts and shares are approximate.", "A shell's centre is the mean energy of the middle 80% of its filled states, over all its element's atoms, and its marks are the means around their 10% and 90% points. Its count includes its share of the bonds, so a formally empty shell has one too.", "What a shell has below the lowest energy that is counted, as in the 2s bands of N, O and F, is left out, so its count can be short.", "Energies are from the valence-band top, and states are counted down to −12 eV. A shell may have gaps between its marks, so its centre is a mean and needn't be a level. Weight in a distant band can pull a mark far out, and the centre too.", "The shares of the highest filled and the lowest empty state are means over any states that are degenerate with them. Those within 0.3 eV can differ, since a flatter band nearby can outweigh that state.", "The rest of the states lies in shells that aren't named, such as most elements' outer s, or in no orbital, as between the atoms. Most metals' empty p shells aren't projected on, so their neighbours' counts and shares take in part of that weight.", "These states are calculated without spin–orbit coupling, which would split Pt 5d.", "The remaining notes are on the crystal's structure and ground state.", "The measured crystal that matches it was made under high pressure, and may be only metastable at normal pressure."], "caution": "The crystal's structure or ground state is in some doubt; see the notes after the results.", "values": {"filled_shells": {"Pt 5d": {"electrons_per_atom": 7.6, "centre_eV": -4.22, "lower_mark_eV": -7.9, "upper_mark_eV": -1.0}, "O 2p": {"electrons_per_atom": 4.9, "centre_eV": -4.61, "lower_mark_eV": -7.9, "upper_mark_eV": -1.0}}, "shares_within_0.3_eV_of_the_valence_band_top_percent": {"O 2p": 49, "Pt 5d": 45, "the rest": 5}, "shares_within_0.3_eV_of_the_conduction_band_bottom_percent": {"Pt 5d": 56, "O 2p": 31, "the rest": 13}, "shares_of_the_highest_filled_state_percent": {"O 2p": 49, "Pt 5d": 47, "the rest": 4}, "shares_of_the_lowest_empty_state_percent": {"Pt 5d": 59, "O 2p": 26, "the rest": 15}}, "structure": {"cell": {"a": 4.53, "b": 4.51, "c": 3.147}, "sites": [["Pt", "2a", 0, 0, 0], ["O", "4g", 0.2621, 0.3578, 0]], "relaxed_in": "r²SCAN", "starting_structure": "a measured one from the Crystallography Open Database"}, "ground_state": {"method": "r²SCAN", "program": "our DFT code", "energy_above_hull_meV_per_atom": 0, "magnetic_order": "none"}, "notes_on_the_results": {"notes": ["The remaining notes are on the crystal's structure and ground state.", "In our tests on compounds of Rh, Ir, Pd, Pt or Au with oxygen or a halogen, so narrow a gap in r²SCAN was typically 45 to 65% narrower than HSE06's, which may itself be too wide."]}, "run_times": {"this_property": ["Our DFT code, r²SCAN single point with density of states (6 atoms, 441 k-points, 2,592-point k-mesh for the density of states): 14 s on 4 vCPUs (AMD EPYC)."]}}